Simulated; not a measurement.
{"formula": "RbBr", "space_group": "Fm-3m", "property": "an insulator's gap by GW with its levels iterated, and r²SCAN's screening held", "method": {"name": "evGW₀, starting from the crystal as relaxed in r²SCAN+rVV10", "program": "VASP 6.6.1; our DFT code", "as_run": ["evGW₀, by VASP on top of our DFT code's G₀W₀, on the structure that r²SCAN+rVV10 relaxed in our DFT code, without spin–orbit coupling or phonons. The levels in G are iterated, while the orbitals and the screening stay r²SCAN's."], "by_quantity": ["band gap, least direct gap: evGW₀"], "in_general": "The quasiparticle levels are put back into the Green's function until they reproduce themselves, while the orbitals and the screening stay r²SCAN's. That suits s and p semiconductors, and fails where r²SCAN's bands are poor. Spin–orbit coupling and phonons are left out. On nine simple solids it missed measured gaps, with phonons' effect removed, by 0.1 eV on average and 0.4 at worst. Our DFT code calculates the first step and VASP the further cycles. Our own scripts extrapolate the first step in plane waves and k-points, add the cycles' change, and interpolate onto denser bands."}, "notes": ["evGW₀, by VASP on top of our DFT code's G₀W₀, on the structure that r²SCAN+rVV10 relaxed in our DFT code, without spin–orbit coupling or phonons. The levels in G are iterated, while the orbitals and the screening stay r²SCAN's."], "values": {"band_gap_by_evGW₀_in_eV": 7.73, "least_direct_gap_by_evGW₀_in_eV": 7.73}, "structure": {"cell": {"a": 6.847}, "sites": [["Rb", "4a", 0, 0, 0], ["Br", "4b", 0.5, 0.5, 0.5]], "relaxed_in": "r²SCAN+rVV10", "starting_structure": "a measured one from the Crystallography Open Database"}, "notes_on_the_results": {"notes": ["Band gap by evGW₀: 7.73 eV, direct, at Γ.", "Between the two edge states r²SCAN gives a gap of 4.98 eV, one step of GW from it gives 7.41 and evGW₀ gives 7.73.", "One step keeps only the share Z of the correction, 0.82 at the top and 0.87 at the bottom, and iterating the levels restores part of the rest.", "Convergence: the first step is our DFT code's, extrapolated in its k-mesh and basis, with a remainder that is fitted to higher cutoffs in small cells. What the cycles add to it is VASP's, on 27 k-points with the screening cut off at 100 eV. The numerical error is about ±0.09 eV, its largest part from the first step's extrapolations."], "on_the_method": {"caveats": ["The numerical error is about ±0.09 eV, its largest part from the first step's extrapolations."], "uncertainty_of_the_calculation": {"band gap": "0.09 eV"}}}, "run_times": {"this_calculation": ["Our DFT code, G₀W₀@r²SCAN quasiparticle energies with their ground state, 6 runs (2 atoms): from 3 s (2×2×2 k-mesh, 190 bands, 100 eV screening cutoff) to 7.5 min (2×2×2 k-mesh, 1,471 bands, 400 eV screening cutoff) on 4 vCPUs (Intel Xeon), summing to 8.5 min.", "Our DFT code, r²SCAN+rVV10 single point with band energies (2 atoms, 5×5×5 k-mesh, bands at 7 k-points): 2 s on 4 vCPUs (Intel Xeon)."]}}